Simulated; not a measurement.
{"formula": "C14H26Cu2N4O10", "space_group": "P-1", "property": "refractive index and optical absorption", "method": {"name": "r²SCAN+rVV10 by independent particles, moved to HSE06's gap, without excitons, local fields, phonons or spin–orbit coupling", "program": "dft", "known_error": "We have no test on magnets, and in our tests on 54 other crystals with direct gaps over 1.2 eV, it missed the refractive index measured below the gap by 3% on average."}, "notes": ["The onsets share the error of HSE06's gap. In our tests on nine magnetic oxides of copper, HSE06's gap was always wider than the measured one, by 1.4 eV on average.", "Coordinates of k are in the reciprocal axes of the conventional cell.", "The remaining notes are on the crystal's structure and ground state.", "r²SCAN binds monovalent Cu in oxides too weakly against divalent Cu and the metal, by about 0.1 eV for each Cu atom in our test against measurement. So it makes Cu₂O unstable against CuO and Cu, though the real one is stable.", "Without a U, the gap in r²SCAN+rVV10 of a compound with moments on an open d shell can be several times too narrow.", "r²SCAN+rVV10 can choose the wrong magnetic order, or give one to a crystal that really has none."], "caution": "Some of these results are doubtful; see the notes after them.", "structure": {"cell": {"a": 7.357, "b": 8.605, "c": 8.788, "alpha": 100.45, "beta": 93.25, "gamma": 114.87}, "sites": [["N", "2i", 0.1063, 0.8751, 0.1259], ["N", "2i", 0.3428, 0.5329, 0.1707], ["H", "2i", 0.0169, 0.2286, 0.8539], ["H", "2i", 0.104, 0.2881, 0.5859], ["H", "2i", 0.1744, 0.8242, 0.0464], ["H", "2i", 0.1706, 0.0173, 0.3598], ["H", "2i", 0.2249, 0.4121, 0.166], ["H", "2i", 0.282, 0.6093, 0.1353], ["H", "2i", 0.3099, 0.8941, 0.32], ["H", "2i", 0.3004, 0.1202, 0.853], ["H", "2i", 0.3452, 0.6354, 0.4108], ["H", "2i", 0.3743, 0.0883, 0.25], ["H", "2i", 0.4581, 0.1877, 0.0091], ["H", "2i", 0.4216, 0.2652, 0.661], ["H", "2i", 0.4956, 0.5206, 0.373], ["Cu", "1a", 0, 0, 0], ["Cu", "1e", 0.5, 0.5, 0], ["C", "2i", 0.0464, 0.6614, 0.6021], ["C", "2i", 0.056, 0.3799, 0.5482], ["C", "2i", 0.0787, 0.8311, 0.7091], ["C", "2i", 0.1043, 0.5403, 0.6509], ["C", "2i", 0.2321, 0.586, 0.8064], ["C", "2i", 0.2484, 0.974, 0.2723], ["C", "2i", 0.4461, 0.6112, 0.3333], ["O", "2i", 0.0346, 0.1885, 0.1842], ["O", "2i", 0.1981, 0.9727, 0.6819], ["O", "2i", 0.26, 0.4617, 0.8461], ["O", "2i", 0.3072, 0.7419, 0.884], ["O", "2i", 0.3351, 0.1897, 0.9622]], "relaxed_in": "r²SCAN+rVV10", "starting_structure": "a measured one from the Crystallography Open Database"}, "values": {"refractive_index_at_long_wavelengths": 1.63, "electronic_permittivity": 2.64, "refractive_index_at_589_nm": 1.65, "refractive_index_at_589_nm_by_polarisation": {"at 33° from a": 1.55, "at 27° from b": 1.68, "at 43° from c": 1.72}, "birefringence_at_long_wavelengths": 0.152, "birefringence_at_589_nm": 0.167, "abbe_number": 39, "onset_of_direct_absorption_at_1_per_μm_eV": 4.45, "onset_above_band_gap_eV": 1.03, "onset_of_direct_absorption_at_10_per_μm_eV": 5.67, "direct_absorption_at_589_nm_per_μm": 0, "efficiency_of_an_ideal_solar_cell_0.5_μm_thick_by_direct_absorption_percent": 0.2}, "ground_state": {"method": "r²SCAN+rVV10", "program": "dft", "energy_above_hull_meV_per_atom": 142, "magnetic_order": "ferromagnetic", "kind_of_order_is_decided_in_this_method": false}, "notes_on_the_results": {"notes": ["Every transition is moved up by 2.34 eV, which makes the least direct gap 3.63 eV, as in HSE06. The band gap in HSE06 is 3.43 eV, and without a phonon or the flip of a spin nothing is absorbed between the two.", "The transition across r²SCAN+rVV10's least direct gap, at the zone-boundary point k = (0.5, −0.5, 0), is forbidden or nearly so: its Kane energy 2|p|²/m is under 0.01 eV. The first transition at that point whose mean Kane energy is 1 eV or more lies 2.97 eV higher.", "Direct absorption that is under 1 per μm, but can still matter in a thick piece, begins at the least direct gap of 3.63 eV.", "Some polarisation reaches 1 per μm at 3.78 eV, and each has done so by 4.79 eV. But they don't all reach it at once until 5.42 eV.", "Up to 11 eV, the mean ε₂, smoothed, has peaks of 2.7 at 6.7 eV, 1.2 at 7.9 eV and 1.6 at 9.8 eV.", "The shift exceeds the gap that it corrects, so the strength of the absorption near the edge is uncertain. Where that absorption is strong, the index is uncertain too, even at long wavelengths. In a magnet one shift for all transitions is crude, and those within an ion's own shell, which colour many such crystals, are missing. Local fields, which are strong in a molecule or a molecular ion, would lower the index most along its bonds, and can halve the birefringence, though they hardly changed a carbonate's.", "The remaining notes are on the crystal's structure and ground state.", "The magnetic order is undecided, since the lowest states are too close to rank with confidence."]}, "run_times": {"this_property": ["HSE06 single point with band energies (56 atoms, 18 k-points, bands at 7 k-points, spin-polarised): 1.9 min on 16 vCPUs (AMD EPYC).", "r²SCAN+rVV10 single point with independent-particle optics, 2 runs (56 atoms, 96 k-points, spin-polarised): 1.8 min (1 k-point for the optics, 66 empty bands) and 41 min (126 empty bands) on 16 vCPUs (AMD EPYC).", "Together these used 12 vCPU-hours."]}}